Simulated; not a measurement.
{"reaction": "SbFCl2 → SbCl2 + F", "what": "Loss of F from dichlorofluoroantimony as a radical, in the gas", "about": "Each species is calculated as one uncharged molecule in vacuum, in its lowest form found, whatever its form in a real solid, liquid or vapour. Molecules are chosen to fill series, and some have never been made.", "series": ["Loss of F from MFCl2 as a radical, in the gas", "Loss of X from SbCl2X as a radical, in the gas", "Loss of F from SbFZ2 as a radical, in the gas"], "method": {"program": "The DFT code, in Gaussian basis sets, with all electrons and scalar relativity (X2C).", "structures": "Shapes, conformers and spins were searched with the learned potential OrbMol-v2. The lowest few of each spin were then relaxed in PBE0-D3(BJ), which also gave the harmonic vibrations. That used x2c-TZVPPall on C and H, and the energies' basis on other atoms.", "energies": "Single points on those structures, each with a search for lower electronic states, in x2c-TZVPPall (quadruple zeta from K on) with added diffuse functions, and with no counterpoise correction. Open shells are unrestricted, and so is a singlet where that lowers it. Each species has the spin that is lowest in ωB97M-V, which is the main method. ωB97M(2) is a double hybrid.", "CCSD(T)": "On restricted Hartree–Fock orbitals, in x2c-TZVPPall, plus MP2's change on going to x2c-QZVPPall with added diffuse functions. Hf to Hg instead have cc-pwCVTZ-PP and cc-pwCVQZ-PP, with core potentials. The valence is correlated, with any shells just under it, and the rest is frozen. It isn't extrapolated to a complete basis.", "thermal_terms": "An ideal gas at 1 bar, of rigid rotors with PBE0-D3(BJ)'s unscaled harmonic vibrations. The entropy of modes under about 100 cm⁻¹ is damped by Grimme's formula. Only one conformer counts, so entropies and free energies of floppy molecules are rough. All the methods share these terms, and the spin–orbit shift.", "charges_and_bond_orders": "Intrinsic charges and spin populations come from the DFT code's own form of intrinsic atomic orbitals, and bond orders are Wiberg–Mayer indices in similar orbitals.", "spin_orbit_coupling": "Its shift is that of self-consistent two-component PBE0, in a triple-zeta basis with spin–orbit core potentials on heavy atoms. A light degenerate radical has its first-order lowering instead, and a free F, Cl or Br atom has its hydride's shift plus that lowering (an atom's from the DFT code's built-in PBE atom)."}, "check_against_measurements": "On 36 measured main-group bond enthalpies (nearly all to H, halogens or alkyls, and none of them to Ga or In), ωB97M-V is off by a mean of 10 kJ/mol (3.1%), and passes the marks that were set beforehand. Its changes between like molecules are 18% off, and 40 of the 40 clear ones have the right sign. The other methods' mean errors are PBE0-D3(BJ) 4.7% on 39, r²SCAN-D4 5.4% on 39, ωB97M(2) 3.3%, CCSD(T) 3.3% on 38. Cases that the two ωB97M functionals were probably fitted to don't count for those.", "check_of_the_search": "Of 139 random reactions that were searched again, with 2.5 times the effort and other random starts, 0 of 263 species and 2 of 32 saddles came out over 4 kJ/mol lower. The largest fall in a barrier was 41 kJ/mol (13%). The reaction enthalpies moved by a mean of 0.1 kJ/mol (0.04%). That leaves out 1 whose repeat hadn't ended.", "products_less_reactants": {"enthalpy_at_298_K_kJ_per_mol": {"ωB97M-V": 449.4, "PBE0-D3(BJ)": 438.9, "r²SCAN-D4": 453.2, "ωB97M(2)": 452.7, "CCSD(T)": 446.0}, "agreement": "The 5 values agree on its sign. They span 14 kJ/mol, or 3% of ωB97M-V's.", "its_parts_kJ_per_mol": {"ωB97M-V electronic energy": 455.9, "spin–orbit shift": -3.6, "PBE0-D3(BJ) zero-point energy": -5.9, "heating to 298 K": 3.0}, "PBE0-D3(BJ)_entropy_at_298_K_J_per_mol_K": 133, "ωB97M-V_Gibbs_energy_at_1_bar_kJ_per_mol": {"298 K": 410, "500 K": 383, "700 K": 356}, "D3(BJ)_dispersion's_part_of_PBE0's_value_kJ_per_mol": 2.4}, "the_broken_bond_in_PBE0-D3(BJ)": {"ligand": "F", "distances_Å": {"Sb–F": 1.898}, "bond_order": 0.63, "relaxed_force_constant_N_per_m": 382, "ligand's_intrinsic_charge_e": -0.58, "ligand's_Bader_charge_e": -0.71, "electronic_energy_to_part_the_unrelaxed_fragments_kJ_per_mol": 445, "their_relaxation_afterwards_kJ_per_mol": {"the rest": 0, "the ligand": 0}}, "ceilings_on_the_rate": {"method": "A rough ceiling, as no path was searched: the equilibrium constant, times the rate at which the two products would rejoin if every collision of hard spheres 5 Å across did so, and at most kT/h. A barrier to rejoining, a change of spin or the need to line up makes the real rate lower, perhaps by powers of ten. It's the forward rate alone, in the high-pressure limit, so a small molecule at a reactor's pressure can be far slower, and a surface far faster. The rates aren't checked against measurements, and an error of 10 kJ/mol changes one 8-fold at 300 °C. The methods share their entropies, whose error can be tenfold too, and isn't in the spread.", "200 °C": {"log10_of_the_rate_per_s": {"ωB97M-V": -32.7, "PBE0-D3(BJ)": -31.5, "r²SCAN-D4": -33.1, "ωB97M(2)": -33.1, "CCSD(T)": -32.3}, "spread_across_methods_in_powers_of_ten": 1.6, "in_ωB97M-V": {"set_by": "the products' parting", "ΔH_kJ_per_mol": 450, "log10_of_the_prefactor_of_exp(−ΔH/RT)_per_s": 16.9}}, "300 °C": {"log10_of_the_rate_per_s": {"ωB97M-V": -24.1, "PBE0-D3(BJ)": -23.1, "r²SCAN-D4": -24.4, "ωB97M(2)": -24.4, "CCSD(T)": -23.7}, "spread_across_methods_in_powers_of_ten": 1.3, "in_ωB97M-V": {"set_by": "the products' parting", "ΔH_kJ_per_mol": 450, "log10_of_the_prefactor_of_exp(−ΔH/RT)_per_s": 16.9}}, "400 °C": {"log10_of_the_rate_per_s": {"ωB97M-V": -18.0, "PBE0-D3(BJ)": -17.2, "r²SCAN-D4": -18.3, "ωB97M(2)": -18.3, "CCSD(T)": -17.7}, "spread_across_methods_in_powers_of_ten": 1.1, "in_ωB97M-V": {"set_by": "the products' parting", "ΔH_kJ_per_mol": 449, "log10_of_the_prefactor_of_exp(−ΔH/RT)_per_s": 16.9}}}, "species": [{"species": "SbFCl2", "name": "dichlorofluoroantimony", "formula": "Cl2FSb", "spin": "singlet", "starts_relaxed": {"by the learned potential": 16, "by DFT, until clearly higher": 3}, "in_PBE0-D3(BJ)": {"bonds_to_the_centre": [{"ligand": "F", "count": 1, "distances_Å": {"Sb–F": 1.898}, "bond_order": 0.63, "relaxed_force_constant_N_per_m": 382, "ligand's_intrinsic_charge_e": -0.58}, {"ligand": "Cl", "count": 2, "distances_Å": {"Sb–Cl": 2.327}, "bond_order": 0.89, "relaxed_force_constant_N_per_m": 224, "ligand's_intrinsic_charge_e": -0.36}], "angles_degrees": {"Cl–Sb–Cl": [98], "Cl–Sb–F": [96]}, "centre's_charge_e": {"intrinsic": 1.3, "Bader": 1.79}, "dipole_moment_D": 2.89, "highest_filled_level_eV": -8.85, "orbital_gap_eV": 6.84, "zero_point_energy_kJ_per_mol": 11.1, "entropy_at_298_K_J_per_mol_K": 336, "strongest_harmonic_infrared_bands_[cm⁻¹,km/mol]": [[164, 4], [184, 8], [367, 91], [383, 44], [630, 87]], "atoms_Å": "Sb 0.000 0.000 0.000; F 1.664 0.905 0.131; Cl -0.786 1.231 -1.812; Cl 0.826 -1.823 -1.186"}}, {"species": "SbCl2", "name": "antimony dichloride", "formula": "Cl2Sb", "spin": "doublet", "⟨S²⟩_in_ωB97M-V": 0.754, "starts_relaxed": {"by the learned potential": 8, "by DFT, until clearly higher": 3}, "in_PBE0-D3(BJ)": {"bonds_to_the_centre": [{"ligand": "Cl", "count": 2, "distances_Å": {"Sb–Cl": 2.336}, "bond_order": 0.94, "relaxed_force_constant_N_per_m": 220, "ligand's_intrinsic_charge_e": -0.35}], "angles_degrees": {"Cl–Sb–Cl": [98]}, "centre's_charge_e": {"intrinsic": 0.7, "Bader": 1.08}, "centre's_intrinsic_spin_population": 0.9, "dipole_moment_D": 2.43, "highest_filled_level_eV": -6.36, "orbital_gap_eV": 3.0, "zero_point_energy_kJ_per_mol": 5.2, "entropy_at_298_K_J_per_mol_K": 310, "strongest_harmonic_infrared_bands_[cm⁻¹,km/mol]": [[126, 2], [361, 79], [379, 32]], "atoms_Å": "Sb 0.000 0.000 0.000; Cl 1.176 -1.853 0.801; Cl -2.117 -0.566 0.812"}}, {"species": "F", "name": "fluorine atom", "formula": "F", "smiles": "[F]", "spin": "doublet", "⟨S²⟩_in_ωB97M-V": 0.752}], "run_times": ["search over shapes, conformers and spins, with the learned potential OrbMol-v2, 2 runs (3 to 4 atoms): 16 s each on 4 vCPUs (AMD EPYC).", "PBE0-D3(BJ) relaxations and vibrations, in the DFT code, 3 runs (1 to 4 atoms): 4 to 115 s each on 4 vCPUs (AMD EPYC).", "single points in four functionals, with PBE0's charges and bond orders, in the DFT code, 3 runs (1 to 4 atoms): 3 to 34 s each on 4 vCPUs (AMD EPYC).", "PBE0 single points without and with spin–orbit coupling, in the DFT code, 3 runs (2 to 4 atoms): 3 to 18 s each on 4 vCPUs (AMD EPYC).", "CCSD(T) in a triple-zeta basis, and MP2 in a quadruple-zeta one, in the DFT code, 2 runs (3 to 4 atoms): 17 to 18 s each on 8 vCPUs (AMD EPYC).", "CCSD(T) in a triple-zeta basis, and MP2 in a quadruple-zeta one, in the DFT code (1 atoms): 4 s on 4 vCPUs (AMD EPYC).", "PBE0-D3(BJ) single points of the two unrelaxed fragments, in the DFT code (3 atoms): 8 s on 4 vCPUs (AMD EPYC)."]}